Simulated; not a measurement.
{"formula": "Ca2Pt2In3Ge", "space_group": "Cm", "property": "plasma frequency and Fermi velocity", "method": {"name": "r²SCAN", "program": "The DFT code and BoltzTraP2 26.3.1", "known_error": "In our tests on 28 metals, its plasma frequencies missed the measured ones by 13% in the median and were mostly too high, most of all in the magnets Fe and FeSn, at 1.7 and 2.6 times the measured."}, "notes": ["BoltzTraP2 interpolated the bands from 2341 irreducible k-points. The sums over the Fermi surface are at 300 K, without spin–orbit coupling. The plasma frequency is Drude's, unscreened. All electrons are taken to have one mean free path λ, which isn't calculated. Correlations that make electrons heavier are left out."], "structure": {"cell": {"a": 10.567, "b": 4.403, "c": 7.439, "beta": 91.55}, "sites": [["Ca", "2a", 0, 0, 0], ["Ca", "2a", 0.1474, 0, 0.5253], ["Pt", "2a", 0.2781, 0, 0.9791], ["Pt", "2a", 0.8581, 0, 0.5151], ["In", "2a", 0.4249, 0, 0.2981], ["In", "2a", 0.4446, 0, 0.7012], ["In", "2a", 0.7119, 0, 0.1991], ["Ge", "2a", 0.7216, 0, 0.8049]], "relaxed_in": "r²SCAN", "starting_structure": "a calculated one from the Open Quantum Materials Database"}, "values": {"plasma_frequency_eV": 4.44, "rms_fermi_velocity_1e5_m_per_s": 7.03, "resistivity_times_mean_free_path_1e-16_ohm_m2": 18.4, "lowest_plasma_frequency_eV": 3.94, "highest_plasma_frequency_eV": 5.09, "resistivity_times_mean_free_path_along_best_axis_1e-16_ohm_m2": 14.2, "resistivity_times_mean_free_path_along_worst_axis_1e-16_ohm_m2": 23.6}, "ground_state": {"method": "r²SCAN", "program": "dft", "energy_above_hull_meV_per_atom": 22, "magnetic_order": "none"}, "notes_on_the_results": {"notes": ["The plasma frequency is 5.09 eV along b, 4.20 at 5° from [101] and 3.94 at 14° from [10−1], with a root mean square of 4.44. On their own k-mesh, these sums have 0.33 states per eV and atom at the Fermi level.", "The resistivity times λ is 14.2 × 10⁻¹⁶ Ω m² along b, 19.9 at 15° from the normal to the bc plane and 23.6 at 15° from c, with a harmonic mean of 18.4."]}, "run_times": {"this_property": ["r²SCAN single point with band energies, 8 runs (8 atoms, 288 k-points): from 15 s (bands at 134 k-points) to 32 s (bands at 1,171 k-points) on 16 vCPUs (AMD EPYC), summing to 3.2 min.", "BoltzTraP2, band interpolation and Boltzmann transport, 4 runs (8 atoms, 5 bands): from 6 s (134 irreducible k-points) to 29 s (2,341 irreducible k-points) on 4 vCPUs (AMD EPYC), summing to 48 s.", "Together these used 54 vCPU-minutes."]}}